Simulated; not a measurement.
{"film": "amorphous In–Ga–Zn oxide (In:Ga:Zn = 4:1:1)", "defect": "an oxygen vacancy", "series": "Oxygen vacancies in amorphous In–Ga–Zn oxide (In:Ga:Zn = 4:1:1), from site to site", "method": "Plane-wave PAW DFT in our DFT code, at the one k-point (¼, ¼, ¼) and at the film's own fixed lattice. r²SCAN found the structures, with the middle of a smooth cutoff at 330 eV in the searches and then at 540 eV. HSE06, DD-PBE0 and HISS are single points at those structures, at 510 eV. DD-PBE0 has 1/ε∞ = 0.257 of exact exchange, by the film's calculated ε∞, and HISS is a double range-separated hybrid. An even number of electrons was relaxed without spin, and then tested for a lower magnetic state in r²SCAN, but in the hybrids only at saddles with a narrow gap. \"HSE06, relaxed\" is no single point, but has each structure converged again in HSE06. At each charge DFT relaxed starting structures about the site, and for a full shell that stayed there a learned potential proposed more. The lowest form at the site was taken, which needn't be the lowest in the cell. Where hops were searched, it then settled, step by step, into any lower minimum that it reaches with its electrons kept, either over less than 0.2 eV or, if that minimum is no hop away, by a way no higher than its lowest hop. Values are for the settled form unless they say otherwise. A vacancy lies at that O site of the perfect film which is left over when all O are matched to those by the least movement, so it can move while trapped electrons stay on some of the same metals. An ionised one often settles at another site, and its main level then includes that move. Annealing, which wasn't done, would let an ionised one find lower sites and the glass close up further about it, and so raise its levels. A formation energy has the Fermi level at the conduction edge, counts O from ½O₂ and H from ½H₂ at rest, and has Kumagai and Oba's correction for a charge's images. A level (q/q′) is the Fermi level at which those charges tie. Levels are counted from the same method's conduction edge in the perfect cell, with its atoms at rest, so a negative one is in the gap and a positive one in the band. That edge is at Γ, from a 2×2×2 mesh. Electrons that spread over more than a quarter of the atoms are the band's, and give no value. Atoms' shares and charges, lengths and harmonic wavenumbers are r²SCAN's. A free energy adds the ideal gas and three modes for each atom that comes or goes, and no other change in the film's vibrations or edges. To see whether the glass itself had relaxed, each full shell's form was undone, with any missing O put back in the best of up to 25 holes. A form one hop away wasn't, and may include such a gain. It's the end of one of the lowest few hops, and others may end lower. In, Ga and Zn count as bonded to O within 2.65, 2.35 and 2.5 Å, and to H within 2.45, 2.2 and 2.25. A bond to O is broken or made if it passes that by 0.15 Å on both sides. Coordinates are in Å from the O, the vacant site, the H or the middle of two H.", "film's_making": "The film is modelled by 7 cubic, periodic and stoichiometric cells of 174 atoms, with no surface and no hydrogen of their own. A learned potential cooled each from a melt, at 10 K/ps from 1,900 to 700 K, at no pressure. 1 more of this film's cells was dropped for beginning to crystallise. r²SCAN relaxed the cells to zero pressure, though a cube keeps a shear stress of about 1 GPa, and aged them: it put a vacancy (neutral, and +2) or a proton at each O, or a hydride beside each metal atom, relaxed, undid that and relaxed again, and kept any form that was over 0.04 eV lower with no O–O or metal–metal bond. A wider search can still find lower ones. A sputtered or ALD film isn't made so, and its structure may differ.", "known_errors": "At 34 sites r²SCAN's search was repeated with twice the effort and another seed. Of their 60 forms, 49 kept their energy within 0.05 eV. Seven came out lower, by up to 0.4 eV (about 30% of r²SCAN's gap), and four higher, by up to 0.75. Forms in five compositions were relaxed again in cells eight times as large, in r²SCAN at the lower cutoff and with no new search. Some bare vacancies then gave their electrons to the band, and fell by 0.4 to 1.5 eV (30% of r²SCAN's gap or more), so the small cell can hold forms that a film wouldn't. They were all three neutral ones whose filled level lay within 0.3 eV of the conduction edge, three of 13 from there to 0.7, and seven of nine at +1 within 0.6, but none of 13 deeper forms. With electrons kept at the defect, 39 levels moved by 0.05 eV (root mean square; 4% of that gap), and 81 formation energies by 0.06, but 20 others, in which more than five atoms move over 0.5 Å, by 0.18 (15%). At the same structures, 16 r²SCAN levels differed in VASP by 0.04 eV, and 40 formation energies by 0.07 (root mean squares; 3 and 5% of the gap). From each method's conduction edge, 29 levels lay on average 0.57 eV higher in r²SCAN than in the RPA with G₀W₀'s edge, and 0.40 higher in HSE06 (19 and 14% of G₀W₀'s gap). DD-PBE0's and HISS's differed from the RPA's by 2 and 5% of it (root mean squares), though their gaps are 17% wider. Where the ionised vacancy barely stays at its site, how far it settles depends on the search. ", "lab_check": "We found no measured thermodynamic level or formation energy of this defect in an amorphous film, so those and their trends with composition are unchecked. In crystalline ZnO, each method makes the vacancy deep, with no stable +1 charge, as is observed. Its filled level's depth there was 32% (1.0 eV) less than its absorption peak's energy in HSE06, which misses our bar of 0.8 eV, and 9 to 11% less in DD-PBE0 and HISS. With no bar set, 53 neutral vacancies' filled levels in amorphous InGaZnO₄ were compared with the mean optical depths of states in two sorts of transistor, which were put down to vacancies only by comparison with DFT. On average HSE06's were 17 and 31% too shallow, DD-PBE0's 36 and 13% too deep, and HISS's within 15%. HSE06's gap of amorphous InGaZnO₄ is 21% under measured ones, and DD-PBE0's and HISS's are 8 to 9% over.", "cell": {"atoms": "In48 Ga12 Zn12 O102", "side_Å": 13.24, "film's_density_g/cm³": 6.37}, "site": "cell 7, site 130 (In4), an O that was chosen at random, apart from its cell's others, but its defect then led to a lower form of the cell, in which it needn't be a typical one", "that_O_in_the_perfect_film": {"its_metals_(and_how_many_O_each_has)": "In at 2.04 Å (5 O), In at 2.10 Å (5 O), In at 2.11 Å (5 O), In at 2.44 Å (7 O)", "Bader_charge_e": -1.29, "electron's_potential_energy_over_the_mean_at_O_eV": -0.24, "atoms_within_3.5_Å_xyz": "O 0.00 0.00 0.00; In -0.99 -1.71 -0.51; In 1.40 0.75 -1.37; In -0.87 1.43 1.29; In 1.79 -0.96 1.36; O 1.08 1.03 2.15; O 0.70 -2.75 0.21; O 2.79 -0.48 -0.41; O 0.88 2.68 -0.59; O -2.47 -0.24 -1.48; O -1.98 0.24 2.52; O 0.41 -1.67 2.86; O 0.91 -0.01 -3.21; O -2.29 2.55 0.01"}, "cell's_gap_eV": {"r²SCAN": 1.06, "HSE06": 2.1, "DD-PBE0": 2.86, "HISS": 2.98, "HSE06, relaxed": 2.2}, "calculated_static_permittivity_in_the_correction": 14.0, "charges": [{"charge": "+2", "starting_structures": "29, of which 10 went to another place or bonding", "has_settled_at_another_O_site": {"its_metals_(and_how_many_O_each_has)": "In at 2.09 Å (6 O), In at 2.16 Å (5 O), In at 2.18 Å (5 O), In at 2.26 Å (7 O)", "Bader_charge_e": -1.28, "electron's_potential_energy_over_the_mean_at_O_eV": 0.18}, "from_the_chosen_site_Å": 2.61, "film's_change": {"furthest_move": "O by 2.31 Å", "move_over_0.5_Å": "1 O and 1 In", "bonds_broken": "3 In–O", "bonds_made": "3 In–O"}, "atoms_within_3.5_Å_xyz": "In 0.76 1.89 -0.75; O -0.84 -0.98 -1.88; O 2.02 -1.13 0.47; In -2.15 0.40 -1.02; In 0.86 -2.18 -0.92; O -1.34 2.20 -0.38; O 1.31 1.84 1.32; In 1.11 -0.93 2.26; O -0.56 -2.59 0.76; O -0.81 -0.55 2.80; O 2.67 0.85 -1.09; O -3.05 -0.72 0.42; O -0.16 1.64 -2.79", "formation_energy_eV": {"r²SCAN": 2.57, "HSE06": 2.73, "DD-PBE0": 3.42, "HISS": 3.88, "HSE06, relaxed": 2.8}, "of_which_the_images'_correction_in_r²SCAN_eV": 0.4, "a_lower_form_one_hop_away": {"hop": "the vacancy moves", "barrier_in_r²SCAN_eV": 0.38, "formation_energy_eV": {"r²SCAN": 1.96, "HSE06": 2.13, "DD-PBE0": 2.81, "HISS": 3.24, "HSE06, relaxed": 2.2}}, "formation_energy_at_the_chosen_site,_before_it_settles_eV": {"r²SCAN": 3.38, "HSE06": 3.57, "DD-PBE0": 4.27, "HISS": 4.83, "HSE06, relaxed": 3.66}}, {"charge": "+1", "starting_structures": "4, of which 1 gave electrons to the conduction band", "trapped_electrons": {"of_the_highest_filled_level": "In with 4 O has 20% (and gains 0.40 e), In with 4 O has 11% (and gains 0.23 e)", "closest_of_those_metals": "In–In at 3.27 Å, against 3.53 in the perfect film"}, "film's_change": {"furthest_move": "O by 0.39 Å"}, "trapped_electrons'_Kohn–Sham_level_eV": {"r²SCAN": -0.71, "HSE06": -1.25, "DD-PBE0": -1.96, "HISS": -1.84, "HSE06, relaxed": -1.23}, "formation_energy_eV": {"r²SCAN": 3.65, "HSE06": 3.71, "DD-PBE0": 4.08, "HISS": 4.61, "HSE06, relaxed": 3.76}, "of_which_the_images'_correction_in_r²SCAN_eV": 0.11}, {"charge": "0", "starting_structures": "35, of which 5 gave electrons to the conduction band", "trapped_electrons": {"of_the_highest_filled_level": "In with 4 O has 17% (and gains 0.64 e), In with 4 O has 10% (and gains 0.33 e), In with 4 O has 7% (and gains 0.24 e)", "closest_of_those_metals": "In–In at 2.97 Å, against 3.53 in the perfect film"}, "film's_change": {"furthest_move": "In by 0.45 Å"}, "atoms_within_3.5_Å_xyz": "In -0.81 -1.30 -0.52; In 1.29 0.64 -1.29; In -0.90 1.36 1.20; O 1.05 0.88 1.95; In 1.94 -1.10 1.45; O 0.73 -2.63 0.34; O 0.80 2.61 -0.58; O 2.76 -0.52 -0.37; O -2.47 -0.17 -1.62; O -1.97 0.24 2.55; O -2.56 -2.10 0.32; O 0.94 -0.01 -3.21; O -0.63 -2.53 -2.20; O -2.33 2.53 -0.01", "trapped_electrons'_Kohn–Sham_level_eV": {"r²SCAN": -0.74, "HSE06": -1.33, "DD-PBE0": -2.03, "HISS": -1.88, "HSE06, relaxed": -1.38}, "formation_energy_eV": {"r²SCAN": 3.25, "HSE06": 3.05, "DD-PBE0": 3.08, "HISS": 3.56, "HSE06, relaxed": 3.05}}], "level_(+2/0)_from_the_conduction_edge_eV": {"r²SCAN": 0.34, "HSE06": 0.16, "DD-PBE0": -0.17, "HISS": -0.16, "HSE06, relaxed": 0.13}, "that_level_with_the_lower_forms_one_hop_away_eV": {"r²SCAN": 0.64, "HSE06": 0.46, "DD-PBE0": 0.14, "HISS": 0.16, "HSE06, relaxed": 0.43}, "stable_charge_at_the_conduction_edge,_before_any_hop": {"r²SCAN": "+2", "HSE06": "+2", "DD-PBE0": "0", "HISS": "0", "HSE06, relaxed": "+2"}, "those_methods_agree_on_it": false, "levels_with_every_charge_at_the_chosen_site_eV": {"(+2/0)": {"r²SCAN": -0.07, "HSE06": -0.26, "DD-PBE0": -0.59, "HISS": -0.63, "HSE06, relaxed": -0.3}, "(+2/+1)": {"r²SCAN": 0.27, "HSE06": 0.14, "DD-PBE0": -0.19, "HISS": -0.22, "HSE06, relaxed": 0.09}, "(+1/0)": {"r²SCAN": -0.4, "HSE06": -0.66, "DD-PBE0": -0.99, "HISS": -1.05, "HSE06, relaxed": -0.7}}, "correlation_energy_U_there,_the_second_electron's_level_less_the_first's_eV": {"r²SCAN": -0.67, "HSE06": -0.8, "DD-PBE0": -0.8, "HISS": -0.82, "HSE06, relaxed": -0.8}, "notes": ["Adding this defect and undoing it lowered the cell by 0.28 eV in r²SCAN, so the search began again from the lower cell, in which the chosen O may have moved, and all values are counted from that.", "In DD-PBE0 and HISS, the other charge is the stable one after that hop."], "note_on_the_runs": "A run of rough relaxations has up to four, with the time of all and the steps of the longest.", "run_times": ["rough r²SCAN relaxations of a search, in our DFT code, 67 runs (173 to 174 atoms): 55 to 733 s each on 8 vCPUs (AMD EPYC).", "relaxations with a learned potential, and not DFT, 4 runs (173 atoms): 7 to 8 s each on one shared H100.", "r²SCAN relaxation and single point, in our DFT code, 5 runs (173 to 174 atoms): 233 to 717 s each on 8 vCPUs (AMD EPYC, Intel Xeon).", "single points in HSE06, DD-PBE0, HISS, with the search for lower states, in our DFT code (173 atoms): 57 s on one H100.", "HSE06 relaxation and single point, in our DFT code (173 atoms): 26 s on one H100.", "rough r²SCAN relaxations of a search, in our DFT code, 2 runs (173 to 174 atoms): 95 to 173 s each on 4 vCPUs (AMD EPYC).", "single points in HSE06, DD-PBE0, HISS, with the search for lower states, in our DFT code, 4 runs (173 to 174 atoms): 40 to 161 s each on one H200.", "HSE06 relaxation and single point, in our DFT code, 4 runs (173 to 174 atoms): 22 to 65 s each on one H200.", "the molecule O₂ in each method, in our DFT code (2 atoms): 58 s on one H200.", "r²SCAN force constants by finite differences, in our DFT code (174 atoms): 327 s on 8 vCPUs (AMD EPYC).", "rough r²SCAN relaxations of a search, in our DFT code (174 atoms): 11 s on one H200.", "single points in r²SCAN, HSE06, DD-PBE0, HISS, with the search for lower states, in our DFT code (174 atoms): 143 s on one H200.", "single points in HSE06, with the search for lower states, in our DFT code (174 atoms): 38 s on one H200.", "r²SCAN relaxation and single point, in our DFT code (174 atoms): 15 s on one H200."]}